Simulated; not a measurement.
{"series": "infrared bands: on α-cristobalite SiO₂(101) with 4.9 single silanols per nm²: first HfCl₄ binds at O–H and loses Cl as HCl; then H₂O replaces the grafted group's Cl with OH, releasing HCl (three times); and in this step ZrL₄ binds at the grafted group's O–H and loses L as HL", "what_changes": "the ligand L", "about": "These values are gathered from the members' own records, and the series may have further members that aren't given here. A pair of members is compared in the methods that have both. The methods disagree on it if two put it in opposite orders, each by more than any stated margin, and it's otherwise too close to tell if one is within that margin. Signs are counted likewise. A percentage is null where the mean size is within the margin. Agreement between methods doesn't show that they're right.", "quantities": [{"quantity": "the harmonic wavenumber of the mean O–H stretch of OH on M, after the step, in cm⁻¹", "methods_and_checks": ["Plane-wave PAW DFT on slabs in VASP 6.6.1, with each method's force constants at its own minimum, for the atoms around the named group alone. In the quantity's name, M stands for an added group's central atom, A for one of the face's own atoms other than C, N, O or a chalcogen, and Hal for a halogen. A mean is over r²SCAN+rVV10's modes of that motion, by our code's assignment, whatever their phase or intensity, so neither it nor a highest mode need be where a member's band peaks. The other methods' modes are matched to those. Anharmonicity, which these values lack, lowers a stretch of H by about 4%, or more if it's hydrogen-bonded. Against 27 measured bands of groups on oxides and nitrides, mostly as powders or films, r²SCAN+rVV10's wavenumbers (with anharmonicity for stretches of H, and otherwise harmonic) are a median 1.5% off, or 27 cm⁻¹, with 11 too high. 25 are within 6%, and the worst is 9% off. Of 24 differences of 20 cm⁻¹ or more between like bands, 19 have the right sign, and their median error is 60%. 2 more measured bands couldn't be matched with a calculated one. 1 hadn't finished, and couldn't turn the verdict. That missed our marks, which were a median of 2.5%, nine in ten within 6%, four signs in five, and differences to 50%."], "members": [{"member": "Cl", "note": "Here it's the mean O–H stretch of OH on Hf. Its own record lists a doubt.", "r²SCAN+rVV10": 3861.0, "rev-vdW-DF2": 3736.0, "PBEsol": 3754.0}, {"member": "NMe₂", "note": "Here it's the mean O–H stretch of OH on Hf. Its own record lists a doubt.", "r²SCAN+rVV10": 3864.0}]}, {"quantity": "the harmonic wavenumber of the mean O–H stretch of OH on two M, after the step, in cm⁻¹", "methods_and_checks": ["Plane-wave PAW DFT on slabs in VASP 6.6.1, with each method's force constants at its own minimum, for the atoms around the named group alone. In the quantity's name, M stands for an added group's central atom, A for one of the face's own atoms other than C, N, O or a chalcogen, and Hal for a halogen. A mean is over r²SCAN+rVV10's modes of that motion, by our code's assignment, whatever their phase or intensity, so neither it nor a highest mode need be where a member's band peaks. The other methods' modes are matched to those. Anharmonicity, which these values lack, lowers a stretch of H by about 4%, or more if it's hydrogen-bonded. Against 27 measured bands of groups on oxides and nitrides, mostly as powders or films, r²SCAN+rVV10's wavenumbers (with anharmonicity for stretches of H, and otherwise harmonic) are a median 1.5% off, or 27 cm⁻¹, with 11 too high. 25 are within 6%, and the worst is 9% off. Of 24 differences of 20 cm⁻¹ or more between like bands, 19 have the right sign, and their median error is 60%. 2 more measured bands couldn't be matched with a calculated one. 1 hadn't finished, and couldn't turn the verdict. That missed our marks, which were a median of 2.5%, nine in ten within 6%, four signs in five, and differences to 50%."], "members": [{"member": "Cl", "note": "Here it's the mean O–H stretch of OH on Hf and Zr. Its own record lists a doubt.", "r²SCAN+rVV10": 3797.0, "rev-vdW-DF2": 3669.0, "PBEsol": 3685.0}, {"member": "NMe₂", "note": "Here it's the mean O–H stretch of OH on Hf and Zr. Its own record lists a doubt.", "r²SCAN+rVV10": 3835.0}]}, {"quantity": "the harmonic wavenumber of the highest heavy-atom stretch of OH on M, after the step, in cm⁻¹", "methods_and_checks": ["Plane-wave PAW DFT on slabs in VASP 6.6.1, with each method's force constants at its own minimum, for the atoms around the named group alone. In the quantity's name, M stands for an added group's central atom, A for one of the face's own atoms other than C, N, O or a chalcogen, and Hal for a halogen. A mean is over r²SCAN+rVV10's modes of that motion, by our code's assignment, whatever their phase or intensity, so neither it nor a highest mode need be where a member's band peaks. The other methods' modes are matched to those. Anharmonicity, which these values lack, lowers a stretch of H by about 4%, or more if it's hydrogen-bonded. Against 27 measured bands of groups on oxides and nitrides, mostly as powders or films, r²SCAN+rVV10's wavenumbers (with anharmonicity for stretches of H, and otherwise harmonic) are a median 1.5% off, or 27 cm⁻¹, with 11 too high. 25 are within 6%, and the worst is 9% off. Of 24 differences of 20 cm⁻¹ or more between like bands, 19 have the right sign, and their median error is 60%. 2 more measured bands couldn't be matched with a calculated one. 1 hadn't finished, and couldn't turn the verdict. That missed our marks, which were a median of 2.5%, nine in ten within 6%, four signs in five, and differences to 50%."], "members": [{"member": "Cl", "note": "Here it's the highest heavy-atom stretch of OH on Hf. Its own record lists a doubt.", "r²SCAN+rVV10": 637.0, "rev-vdW-DF2": 622.0, "PBEsol": 632.0}, {"member": "NMe₂", "note": "Here it's the highest heavy-atom stretch of OH on Hf. Its own record lists a doubt.", "r²SCAN+rVV10": 616.0}]}]}